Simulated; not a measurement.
{"formula": "Ca2IrZn6", "space_group": "P-3m1", "property": "orbital make-up of the electronic states", "method": {"name": "r²SCAN, with Löwdin's projections of the states", "program": "our DFT code", "known_error": "In our tests on 61 crystals, our DFT code and VASP agreed within 0.05 eV on a centre and 1 point on a share nine times in ten, but another choice of orbitals often changes a share by 10 to 60% of itself, and typically moves a centre by 0.1 eV, or by 0.3 for an early metal's d and 0.7 for a metal's p."}, "notes": ["Our DFT code projects the states on free atoms' orbitals, made orthogonal by Löwdin's method, and our own script averages over energy, so counts and shares are approximate.", "A shell's centre is the mean energy of the middle 80% of its filled states, over all its element's atoms, and its marks are the means around their 10% and 90% points. Its count includes its share of the bonds, so a formally empty shell has one too.", "In our tests against measurement (in arXiv:1505.05245 and arXiv:2007.11150), r²SCAN put the d states of Zn and Cd 1.6 to 3.2 eV too high.", "Energies are from the Fermi level, and states are counted down to −12 eV, or −17 for Zn 3d. A shell may have gaps between its marks, so its centre is a mean and needn't be a level. Weight in a distant band can pull a mark far out, and the centre too.", "Densities of states are of both spins, and are converged to about 5%, except beside narrow peaks and in dips. Those at the Fermi level are averaged over about 0.1 eV, so beside a steep edge they take in its tail.", "The empty d shell of Ca is projected on for the shares, and not for the counts.", "The d shell of Ca is wide enough to take in part of the neighbours' states, so its weight at the Fermi level can be too high.", "These states are calculated without spin–orbit coupling, which would split Ir 5d."], "caution": "Some of these results are doubtful; see the notes after them.", "structure": {"cell": {"a": 5.593, "c": 5.892}, "sites": [["Ca", "2d", "1/3", "2/3", 0.1368], ["Ir", "1a", 0, 0, 0], ["Zn", "6i", 0.1739, 0.8261, 0.6689]], "relaxed_in": "r²SCAN", "starting_structure": "a calculated one from the Alexandria database"}, "values": {"filled_shells": {"Ir 5d": {"electrons_per_atom": 8.7, "centre_eV": -2.37, "lower_mark_eV": -4.2, "upper_mark_eV": -1.3}, "Zn 3d": {"electrons_per_atom": 10.0, "centre_eV": -7.52, "lower_mark_eV": -8.0, "upper_mark_eV": -7.1}}, "states_at_the_fermi_level_per_eV_per_atom": 0.34, "mean_states_per_eV_per_atom_in_ranges_from_the_fermi_level": {"−1.5 to 0 eV": 0.36, "−0.3 to 0 eV": 0.29, "0 to 0.3 eV": 0.4, "0 to 1.5 eV": 0.39}, "shares_at_the_fermi_level_percent": {"Ca 3d": 26, "Ir 5d": 13, "Zn 3d": 2, "the rest": 59}, "states_at_the_fermi_level_per_eV_per_atom_of_its_element": {"Ca 3d": 0.4, "Ir 5d": 0.41, "Zn 3d": 0.008}}, "ground_state": {"method": "r²SCAN", "program": "our DFT code", "energy_above_hull_meV_per_atom": 22, "magnetic_order": "none"}, "notes_on_the_results": {"notes": ["Within 1.5 eV of the Fermi level the density of states, per eV and atom and averaged over about 0.1 eV, is highest (0.53) at +0.55 eV. Within 1.5 eV of the Fermi level it is lowest (0.29) at −0.20 eV.", "The rest of the states lies in shells that aren't named, such as most elements' outer s, or in no orbital, as between the atoms. At the Fermi level it is so large that the named shells are a poor description. Most metals' empty p shells aren't projected on, so their neighbours' counts and shares take in part of that weight."]}, "run_times": {"this_property": ["Our DFT code, r²SCAN single point with density of states, 2 runs (9 atoms, 384 k-points, 2,156-point k-mesh for the density of states): 15 to 17 s each on 16 vCPUs (AMD EPYC).", "Of these, the runs added for the analysis of the shells (methods run: r²SCAN) used 4.5 vCPU-minutes.", "Of these, the runs added for the analysis of the Fermi level (methods run: r²SCAN) used 4.0 vCPU-minutes.", "A calculation may also rest on runs that weren't added for it."]}}